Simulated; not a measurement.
{"formula": "CaSc2O4", "space_group": "Fd-3m", "property": "phonon spectrum", "method": {"name": "harmonic phonons by finite displacements in r²SCAN", "program": "The DFT code for the forces and phonopy 4.13 for the interpolation, with our own scripts for the force constants and sums", "known_error": "In our tests of r²SCAN on insulators without moments, the highest optical frequency at Γ, without any longitudinal shift, was typically 1.3% from the measured one (91 crystals) and the entropy at 298 K 1.2% (62), with nine in ten within about 6 and 4%, but one soft polar mode was 30% too low."}, "notes": ["The force constants are from frozen waves at 6 distinct wavevectors, on a superlattice that is at least 18 Å across.", "The LO–TO splitting is from Born charges and ε∞ found by perturbation theory with r²SCAN.", "The optical frequencies at Γ are without the shift of the longitudinal modes.", "The sums over the modes are given whether or not the crystal survives to each temperature, and leave out anharmonicity and thermal expansion.", "An instability between the calculated wavevectors could be missed, as could a weak one to a uniform strain.", "The Debye temperature is that of a Debye spectrum with the same mean frequency, and can lie far from the usual one, which rests on the sound waves.", "The dispersion's lines are in the reciprocal axes of the conventional cell, and run from Γ up to the wave that doubles the primitive cell. A point with * is interpolated, which is least sure for the lowest branches, and can make a real mode imaginary. At ζ = 0 the longitudinal modes have their shift for that direction.", "The remaining notes are on the crystal's structure and ground state.", "The gap in r²SCAN is typically 20 to 30% too narrow, by our tests."], "values": {"has_imaginary_modes": false, "highest_frequency_cm-1": 672, "optical_frequencies_at_gamma_cm-1": [158, 158, 158, 202, 202, 202, 222, 222, 222, 252, 252, 283, 283, 283, 305, 305, 305, 326, 326, 326, 367, 367, 404, 404, 404, 439, 439, 463, 463, 463, 480, 498, 498, 498, 556, 556, 556, 578, 637], "highest_longitudinal_frequency_at_gamma_cm-1": 672, "frequencies_at_zone_boundary_cm-1": {"L": [90, 90, 144, 144, 152, 188, 201, 201, 237, 237, 243, 257, 277, 277, 288, 288, 289, 300, 321, 321, 341, 346, 346, 354, 354, 376, 376, 426, 431, 431, 447, 474, 474, 492, 492, 504, 547, 547, 569, 596, 641, 651], "X": [110, 110, 146, 146, 199, 199, 216, 216, 216, 216, 254, 254, 272, 272, 289, 289, 315, 315, 326, 326, 344, 344, 346, 346, 367, 367, 393, 393, 397, 397, 487, 487, 490, 490, 501, 501, 551, 551, 581, 581, 629, 629]}, "dispersion_cm-1": {"(ζ, 0, 0)": {"ζ = 0": [0, 0, 0, 158, 158, 158, 202, 202, 202, 222, 222, 222, 252, 252, 283, 283, 305, 305, 305, 326, 326, 326, 367, 367, 403, 404, 404, 436, 439, 439, 463, 463, 463, 480, 498, 498, 556, 556, 556, 578, 637, 672], "ζ = 1/2": [81, 81, 134, 151, 151, 180, 197, 208, 208, 221, 229, 229, 242, 283, 286, 286, 315, 321, 321, 327, 338, 338, 365, 371, 371, 373, 385, 417, 427, 438, 461, 476, 476, 481, 493, 493, 555, 555, 569, 592, 627, 656], "ζ = 1": [110, 110, 146, 146, 199, 199, 216, 216, 216, 216, 254, 254, 272, 272, 289, 289, 315, 315, 326, 326, 344, 344, 346, 346, 367, 367, 393, 393, 397, 397, 487, 487, 490, 490, 501, 501, 551, 551, 581, 581, 629, 629]}, "(ζ, ζ, 0)": {"ζ = 0": [0, 0, 0, 158, 158, 158, 202, 202, 202, 222, 222, 222, 252, 252, 283, 283, 305, 305, 305, 326, 326, 326, 367, 367, 403, 404, 404, 436, 439, 439, 463, 463, 463, 480, 498, 498, 556, 556, 556, 578, 637, 672], "ζ = 1/2": [78, 120, 149, 158, 166, 189, 198, 201, 208, 221, 230, 247, 272, 285, 288, 299, 303, 318, 325, 332, 342, 343, 343, 348, 351, 375, 387, 413, 423, 426, 462, 477, 479, 491, 491, 500, 547, 547, 574, 604, 625, 651], "ζ = 1": [110, 110, 146, 146, 199, 199, 216, 216, 216, 216, 254, 254, 272, 272, 289, 289, 315, 315, 326, 326, 344, 344, 346, 346, 367, 367, 393, 393, 397, 397, 487, 487, 490, 490, 501, 501, 551, 551, 581, 581, 629, 629]}, "(ζ, ζ, ζ)": {"ζ = 0": [0, 0, 0, 158, 158, 158, 202, 202, 202, 222, 222, 222, 252, 252, 283, 283, 305, 305, 305, 326, 326, 326, 367, 367, 403, 404, 404, 436, 439, 439, 463, 463, 463, 480, 498, 498, 556, 556, 556, 578, 637, 672], "ζ = 1/4*": [56, 56, 130, 155, 163, 163, 204, 204, 209, 215, 215, 235, 264, 264, 290, 290, 295, 313, 313, 335, 335, 335, 366, 370, 370, 386, 386, 434, 434, 444, 449, 470, 470, 480, 493, 493, 553, 553, 572, 584, 634, 666], "ζ = 1/2": [90, 90, 144, 144, 152, 188, 201, 201, 237, 237, 243, 257, 277, 277, 288, 288, 289, 300, 321, 321, 341, 346, 346, 354, 354, 376, 376, 426, 431, 431, 447, 474, 474, 492, 492, 504, 547, 547, 569, 596, 641, 651]}}, "density_of_states": {"bin_width_cm-1": 40, "percent_of_modes": [0, 1, 3, 6, 6, 10, 6, 12, 14, 8, 6, 6, 9, 5, 3, 4, 2]}, "mean_frequency_cm-1": 352, "mean_frequency_by_element_cm-1": {"Ca": 245, "Sc": 280, "O": 414}, "debye_temperature_of_the_mean_frequency_K": 675, "widest_gap_cm-1": 28, "branch_groups": [{"branches": 36, "range_cm-1": [0, 511], "kinetic_energy_percent": {"O": 52, "Sc": 32, "Ca": 16}}, {"branches": 6, "range_cm-1": [539, 672], "kinetic_energy_percent": {"O": 88}}], "zero_point_energy_meV_per_atom": 65.4, "vibrational_free_energy_meV_per_atom": {"50 K": 65, "100 K": 65, "200 K": 58, "298 K": 43, "600 K": -37, "1000 K": -199}, "vibrational_entropy_J_per_K_mol_atoms": {"50 K": 0.5, "100 K": 3.0, "200 K": 10.4, "298 K": 17.4, "600 K": 32.5, "1000 K": 44.7}, "isochoric_heat_capacity_J_per_K_mol_atoms": {"50 K": 1.5, "100 K": 6.4, "200 K": 15.1, "298 K": 19.4, "600 K": 23.3, "1000 K": 24.3}, "isochoric_specific_heat_at_298_K_J_per_g_K": 0.7, "mean_on_site_force_constant_N_per_m": {"Ca": 170, "Sc": 248, "O": 178}, "rms_displacement_along_one_axis_at_298_K_Å": {"Ca": 0.076, "Sc": 0.069, "O": 0.077}, "rms_displacement_along_one_axis_at_0_K_Å": {"Ca": 0.045, "Sc": 0.041, "O": 0.055}}, "structure": {"origin_choice": 2, "cell": {"a": 9.068}, "sites": [["Ca", "8a", 0.125, 0.125, 0.125], ["Sc", "16d", 0.5, 0.5, 0.5], ["O", "32e", 0.2662, 0.2662, 0.2662]], "relaxed_in": "r²SCAN", "starting_structure": "a calculated one from the Open Quantum Materials Database"}, "ground_state": {"method": "r²SCAN", "program": "dft", "energy_above_hull_meV_per_atom": 25, "magnetic_order": "none"}, "notes_on_the_results": {"notes": ["The zone's boundary is listed only where a wave doubles the cell. The softest mode there has 52% of its kinetic energy on Sc, 34% on O and 14% on Ca, and moves the atoms mostly across the wavevector.", "The remaining notes are on the crystal's structure and ground state.", "The crystal lies 25 meV per atom above another structure of this formula, a measured one (COD 1528585) in space group Pnma."]}, "run_times": {"this_property": ["r²SCAN single point, 5 runs (14 atoms, 4×4×4 k-mesh): 8 to 22 s each on 4 vCPUs (AMD EPYC), summing to 87 s.", "r²SCAN single point, 24 runs: from 6 s (28 atoms, 32 k-points) to 30 s (56 atoms, 16 k-points) on 16 vCPUs (AMD EPYC), summing to 6.8 min.", "r²SCAN DFPT permittivity and Born charges with their ground state (14 atoms, 4×4×4 k-mesh, further k-points of its own for the field's response): 19 s on 4 vCPUs (AMD EPYC).", "phonopy, phonon spectrum and thermal properties from given force constants (14 atoms): 4 s on 4 vCPUs (AMD EPYC).", "phonopy, phonon density of states from given force constants (14 atoms): 3 s on 4 vCPUs (AMD EPYC).", "phonopy, phonon dispersion from given force constants (14 atoms): 2 s on 4 vCPUs (AMD EPYC).", "Together these used 1.9 vCPU-hours."]}}